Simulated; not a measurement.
{"formula": "CuP4", "space_group": "P2_1/c", "property": "Bader charges", "method": {"name": "r²SCAN, with Bader's analysis of the density", "program": "our DFT code", "known_error": "In our tests on over 100 crystals, our DFT code's and VASP's mean charges of an element differed by 0.01 e in the median, and by about 0.3 e at most, in perchlorates, where our DFT code's match a calculation with all the electrons."}, "notes": ["Sites are numbered by element in the order of the structure's list, and are given only where an element's atoms differ by 0.05 e or more.", "A Bader charge is not an oxidation state: in a salt it's usually smaller, and in an alloy it also counts how the atoms share the space.", "Our own script averages the atoms' charges, and gives any maximum of the density on a bond between two like atoms of a non-metal or metalloid to those atoms.", "Electrons between the atoms, as in an electride, count as an atom's unless the density has a maximum there."], "structure": {"cell": {"a": 4.9, "b": 4.916, "c": 7.048, "beta": 98.14}, "sites": [["Cu", "2a", 0, 0, 0], ["P", "4e", 0.2249, 0.1973, 0.7542], ["P", "4e", 0.3921, 0.6323, 0.0922]], "relaxed_in": "r²SCAN", "starting_structure": "a calculated one from the Alexandria database"}, "values": {"mean_charges_e": {"Cu": 0.42, "P": -0.1}, "charges_of_unlike_sites_e": {"P1": -0.16, "P2": -0.05}, "mean_basin_volumes_Å3": {"Cu": 12.3, "P": 17.9}}, "ground_state": {"method": "r²SCAN", "program": "our DFT code", "energy_above_hull_meV_per_atom": 91, "magnetic_order": "none"}, "run_times": {"this_property": ["Our DFT code, r²SCAN single point with Bader charges (10 atoms, 540 k-points): 13 s on 16 vCPUs (AMD EPYC)."]}}